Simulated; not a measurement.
{"formula": "LaTiN2", "space_group": "P4/nmm", "property": "relaxed structure and formation energy", "method": {"name": "r²SCAN", "program": "dft", "known_error": "On compounds other than oxides and halides in our tests, it missed measured formation enthalpies by 0.06 eV per atom and volumes by 1.6% on average. Its competing phases and elements may have used any of our builds. Put on one zero, their energies agreed within 0.13 meV per atom in nine of ten, but about one magnetic run in fifty ended in another state."}, "notes": ["A learned potential took the relaxation's first steps, and DFT finished it. No distortion of lower symmetry was looked for, except any that an order of spins or orbitals brings, so the crystal may be unstable against one.", "The hull is built from a list of measured and predicted phases of these elements, in the same method. Most of those were relaxed by a learned potential and then loosely by DFT, which in a few left the potential's cell as it was.", "In our tests the cohesive energies of 22 transition metals missed by 0.4 eV per atom on average, and a compound carries its elements' errors in proportion.", "The states at the Fermi level are averaged over about 0.1 eV.", "A label such as N1 counts that element's sites, in the structure's order.", "The formation energy is relative to double hcp La, ω-Ti (lower in r²SCAN than its usual form) and N₂ molecules.", "Our list of phases has no other structure of this formula, so none was compared."], "structure": {"origin_choice": 2, "cell": {"a": 3.839, "c": 7.793}, "sites": [["La", "2c", 0.25, 0.25, 0.3472], ["Ti", "2c", 0.25, 0.25, 0.914], ["N", "2a", 0.75, 0.25, 0], ["N", "2c", 0.25, 0.25, 0.6702]], "relaxed_in": "r²SCAN", "before_relaxation": {"source": "a calculated one from the Alexandria database", "space_group": "P4/nmm", "origin_choice": 2, "cell": {"a": 3.849, "c": 7.831}, "sites": [["La", "2c", 0.25, 0.25, 0.3474], ["Ti", "2c", 0.25, 0.25, 0.913], ["N", "2a", 0.75, 0.25, 0], ["N", "2c", 0.25, 0.25, 0.6676]]}}, "values": {"formation_energy_eV_per_atom": -1.681, "energy_above_hull_meV_per_atom": 56, "cohesive_energy_eV_per_atom": 6.23, "band_gap_eV": 0.0, "states_at_fermi_level_per_eV_per_atom": 0.33, "unenhanced_sommerfeld_coefficient_mJ_per_K2_per_mol_of_atoms": 0.78, "density_g_per_cm3": 6.21, "volume_Å3_per_atom": 14.36, "magnetic_order": "none", "dimensions_of_bonding": 3, "is_polar": false, "nearest_neighbours_Å": {"Ti–N": 1.9, "La–N": 2.52}, "neighbours": {"La": "5 N (1 at 2.52 and 4 at 2.72 Å), 5 Ti (1 at 3.38 and 4 at 3.39 Å) and 8 La (4 at 3.61 and 4 at 3.84 Å) [4 more N at 3.32 Å]", "Ti": "5 N (1 at 1.90 and 4 at 2.03 Å), 4 Ti at 3.03 Å and 5 La (1 at 3.38 and 4 at 3.39 Å)", "N1": "4 Ti at 2.03 Å", "N2": "1 Ti at 1.90 Å and 5 La (1 at 2.52 and 4 at 2.72 Å)"}, "lowest_mixture_of_other_formulas": [{"formula": "LaN", "space_group": "I4mm", "share_of_atoms": 0.5, "formation_energy_eV_per_atom": -1.531, "structure_is_from": "our own calculations"}, {"formula": "TiN", "space_group": "Fm-3m", "share_of_atoms": 0.5, "formation_energy_eV_per_atom": -1.943, "structure_is_from": "the Materials Project"}], "energy_above_that_mixture_meV_per_atom": 56}, "notes_on_the_results": {"notes": ["Through its 5 N, La shares edges with 8 La, and corners with 4 La (La–N–La 174°) and 5 Ti. Through its 5 N, Ti shares edges with 4 Ti, and corners with 5 La and 4 Ti (Ti–N–Ti 141°).", "The LaN in the mixture lies 12 meV per atom below a measured form, which is in space group Fm-3m (COD 1537959).", "No lower state came from starting with parallel or opposed spins."]}, "run_times": {"relaxation_and_ground_state": ["The learned potential PET-MAD, first guess at the structure, which DFT may not use (8 atoms): 9 s on 4 vCPUs (AMD EPYC).", "r²SCAN single point, 12 runs: from 7 s (8 atoms, 300 k-points, light settings) to 24 s (8 atoms, 810 k-points) on 4 vCPUs, summing to 3.0 min.", "r²SCAN single point, 2 runs (16 atoms, spin-polarised, light settings): 6 s (150 k-points) and 18 s (192 k-points) on 16 vCPUs (AMD EPYC).", "r²SCAN relaxation (8 atoms, 384 k-points, 6 steps): 29 s on 4 vCPUs (Intel Xeon).", "r²SCAN single point with band energies (8 atoms, 384 k-points, bands at 175 k-points): 24 s on 4 vCPUs (Intel Xeon).", "Together these used 23 vCPU-minutes."]}}